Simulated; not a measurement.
{"formula": "V3Mn2Ru", "space_group": "P4/mmm", "property": "relaxed structure and formation energy", "method": {"name": "r²SCAN", "program": "dft", "known_error": "On magnetic metals in our tests, it missed measured formation enthalpies by 0.08 eV per atom and volumes by 2% on average. Its competing phases and elements may have used one too. Put on one zero, their energies agreed within 0.13 meV per atom in nine of ten, but about one magnetic run in fifty ended in another state."}, "notes": ["A learned potential took the relaxation's first steps, and DFT finished it. No distortion of lower symmetry was looked for, except any that an order of spins or orbitals brings, so the crystal may be unstable against one.", "The hull is built from a list of measured and predicted phases of these elements, in the same method. Most of those were relaxed by a learned potential and then loosely by DFT, which in a few left the potential's cell as it was.", "In our tests the cohesive energies of 22 transition metals missed by 0.4 eV per atom on average, and a compound carries its elements' errors in proportion.", "The states at the Fermi level are averaged over about 0.1 eV.", "A label such as V1 counts that element's sites, in the structure's order.", "The formation energy is relative to bcc V, antiferromagnetic δ-Mn (lower in r²SCAN than its usual form) and hcp Ru.", "Our list of phases has no other structure of this formula, so none was compared.", "r²SCAN can give a metal moments that are too large, or that the real one lacks, and can choose the wrong order.", "r²SCAN's large moments on V made several metals' volumes over 5% too large in our tests."], "values": {"formation_energy_eV_per_atom": -0.258, "energy_above_hull_meV_per_atom": 17, "cohesive_energy_eV_per_atom": 4.72, "band_gap_eV": 0.0, "states_at_fermi_level_per_eV_per_atom": 0.63, "unenhanced_sommerfeld_coefficient_mJ_per_K2_per_mol_of_atoms": 1.48, "density_g_per_cm3": 7.53, "volume_Å3_per_atom": 13.37, "magnetic_order": "ferrimagnetic", "kind_of_order_is_decided_in_this_method": true, "net_moment_μB_per_formula_unit": 0.05, "dimensions_of_bonding": 3, "is_polar": false, "nearest_neighbours_Å": {"V–Mn": 2.58, "V–Ru": 2.6}, "neighbours": {"V1": "8 Mn at 2.58 Å and 6 V (2 at 2.97 and 4 at 2.99 Å)", "V2": "4 Mn at 2.59 Å, 4 Ru at 2.60 Å and 6 V (1 at 2.97, 4 at 2.99 and 1 at 3.04 Å)", "Mn": "8 V (4 at 2.58 and 4 at 2.59 Å), 5 Mn (1 at 2.95 and 4 at 2.99 Å) and 1 Ru at 3.02 Å", "Ru": "8 V at 2.60 Å, 4 Ru at 2.99 Å and 2 Mn at 3.02 Å"}, "lowest_mixture_of_other_formulas": [{"formula": "VMn", "space_group": "Pm-3m", "share_of_atoms": 0.6, "formation_energy_eV_per_atom": -0.224, "structure_is_from": "the Materials Project"}, {"formula": "V2Ru", "space_group": "I4/mmm", "share_of_atoms": 0.2, "formation_energy_eV_per_atom": -0.374, "structure_is_from": "OQMD"}, {"formula": "V2MnRu3", "space_group": "P4/mmm", "share_of_atoms": 0.2, "formation_energy_eV_per_atom": -0.332, "structure_is_from": "OQMD"}], "energy_above_that_mixture_meV_per_atom": 17}, "structure": {"cell": {"a": 2.988, "c": 8.986}, "sites": [["V", "1a", 0, 0, 0], ["V", "2g", 0, 0, 0.3306], ["Mn", "2h", 0.5, 0.5, 0.1642], ["Ru", "1d", 0.5, 0.5, 0.5]], "relaxed_in": "r²SCAN", "before_relaxation": {"source": "a calculated one from the Open Quantum Materials Database", "space_group": "P4/mmm", "cell": {"a": 2.896, "c": 8.756}, "sites": [["V", "1a", 0, 0, 0], ["V", "2g", 0, 0, 0.3195], ["Mn", "2h", 0.5, 0.5, 0.1633], ["Ru", "1d", 0.5, 0.5, 0.5]]}}, "run_times": {"relaxation_and_ground_state": ["The learned potential PET-OMat, first guess at the structure, which DFT may not use (6 atoms): 11 s on 4 vCPUs (AMD EPYC).", "r²SCAN single point, 16 runs (spin-polarised): from 23 s (6 atoms, 486 k-points, light settings) to 2.7 min (12 atoms, 294 k-points, light settings) on 4 vCPUs (AMD EPYC), summing to 18 min.", "r²SCAN single point, 4 runs (12 atoms, spin-polarised, light settings): from 58 s (300 k-points) to 2.6 min (400 k-points) on 16 vCPUs (AMD EPYC), summing to 7.0 min.", "r²SCAN relaxation, 2 runs (6 atoms, 486 k-points): 17 s (7 steps) and 38 s (spin-polarised, 8 steps) on 4 vCPUs (AMD EPYC).", "r²SCAN relaxation, 3 runs: from 8 s (6 atoms, 1,152 k-points, 4 steps) to 30 s (12 atoms, 324 k-points, spin-polarised, 6 steps) on 16 vCPUs (AMD EPYC), summing to 62 s.", "r²SCAN single point, 12 runs: from 6 s (6 atoms, 486 k-points, light settings) to 25 s (12 atoms, 243 k-points, spin-polarised, light settings) on 4 vCPUs (AMD EPYC), summing to 2.9 min.", "r²SCAN single point, 7 runs (12 atoms, spin-polarised): from 12 s (294 k-points, light settings) to 23 s (576 k-points) on 16 vCPUs (AMD EPYC), summing to 2.1 min.", "r²SCAN single point with band energies (6 atoms, 1,152 k-points, bands at 247 k-points, spin-polarised): 14 s on 16 vCPUs (AMD EPYC).", "Together these used 4.3 vCPU-hours."]}}